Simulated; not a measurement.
{"formula": "Ta6MoFe5", "space_group": "Cmmm", "property": "Bader charges", "method": {"name": "r²SCAN, with Bader's analysis of the density", "program": "our DFT code", "known_error": "In our tests on over 100 crystals, our DFT code's and VASP's mean charges of an element differed by 0.01 e in the median, and by about 0.3 e at most, in perchlorates, where our DFT code's match a calculation with all the electrons."}, "notes": ["Sites are numbered by element in the order of the structure's list, and are given only where an element's atoms differ by 0.05 e or more.", "A Bader charge is not an oxidation state: in a salt it's usually smaller, and in an alloy it also counts how the atoms share the space.", "Our own script averages the atoms' charges, and gives any maximum of the density on a bond between two like atoms of a non-metal or metalloid to those atoms.", "Electrons between the atoms, as in an electride, count as an atom's unless the density has a maximum there.", "The values leave out spin–orbit coupling.", "The remaining notes are on the crystal's structure and ground state.", "r²SCAN puts the magnetic metals Cr, Fe and Co too low in energy beside many of their compounds, so one that has been made can seem unstable, most of all where that element is among its competing phases.", "r²SCAN can give a metal moments that are too large, or that the real one lacks, and can choose the wrong order."], "caution": "The crystal's structure or ground state is in some doubt; see the notes after the results.", "structure": {"cell": {"a": 4.392, "b": 13.154, "c": 6.121}, "sites": [["Ta", "4k", 0, 0, 0.255], ["Ta", "8n", 0, 0.3318, 0.2522], ["Mo", "2b", 0.5, 0, 0], ["Fe", "2c", 0.5, 0, 0.5], ["Fe", "4i", 0, 0.1685, 0], ["Fe", "4j", 0, 0.1676, 0.5]], "relaxed_in": "r²SCAN", "starting_structure": "a calculated one from the Alexandria database"}, "values": {"mean_charges_e": {"Ta": 0.77, "Mo": -0.76, "Fe": -0.78}, "charges_of_unlike_sites_e": {"Fe1": -0.78, "Fe2": -0.73, "Fe3": -0.83}, "mean_basin_volumes_Å3": {"Ta": 14.9, "Mo": 17.1, "Fe": 14.1}}, "ground_state": {"method": "r²SCAN", "program": "our DFT code", "energy_above_hull_meV_per_atom": 61, "magnetic_order": "ferrimagnetic", "kind_of_order_is_decided_in_this_method": false}, "notes_on_the_results": {"notes": ["The remaining notes are on the crystal's structure and ground state.", "The magnetic order is undecided, since the lowest states are too close to rank with confidence."]}, "run_times": {"this_property": ["Our DFT code, r²SCAN single point with Bader charges (12 atoms, 480 k-points, spin-polarised): 2.6 min on 16 vCPUs (Intel Xeon)."]}}